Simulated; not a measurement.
{"formula": "Rh5Zn2SiB2", "space_group": "P4/mbm", "property": "orbital make-up of the electronic states", "method": {"name": "r²SCAN, with Löwdin's projections of the states", "program": "our DFT code", "known_error": "In our tests on 61 crystals, our DFT code and VASP agreed within 0.05 eV on a centre and 1 point on a share nine times in ten, but another choice of orbitals often changes a share by 10 to 60% of itself, and typically moves a centre by 0.1 eV, or by 0.3 for an early metal's d and 0.7 for a metal's p."}, "notes": ["Our DFT code projects the states on free atoms' orbitals, made orthogonal by Löwdin's method, and our own script averages over energy, so counts and shares are approximate.", "A shell's centre is the mean energy of the middle 80% of its filled states, over all its element's atoms, and its marks are the means around their 10% and 90% points. Its count includes its share of the bonds, so a formally empty shell has one too.", "In our tests against measurement (in arXiv:1505.05245 and arXiv:2007.11150), r²SCAN put the d states of Zn and Cd 1.6 to 3.2 eV too high.", "Energies are from the Fermi level, and states are counted down to −12 eV, or −17 for Zn 3d, Si 3p and B 2p. A shell may have gaps between its marks, so its centre is a mean and needn't be a level. Weight in a distant band can pull a mark far out, and the centre too.", "Densities of states are of both spins, and are converged to about 5%, except beside narrow peaks and in dips. Those at the Fermi level are averaged over about 0.1 eV, so beside a steep edge they take in its tail.", "The rest of the states lies in shells that aren't named, such as most elements' outer s, or in no orbital, as between the atoms. Most metals' empty p shells aren't projected on, so their neighbours' counts and shares take in part of that weight."], "structure": {"cell": {"a": 9.219, "c": 2.838}, "sites": [["Rh", "2c", 0, 0.5, 0.5], ["Rh", "8j", 0.0775, 0.2062, 0.5], ["Zn", "4g", 0.1736, 0.6736, 0], ["Si", "2a", 0, 0, 0], ["B", "4g", 0.373, 0.873, 0]], "relaxed_in": "r²SCAN", "starting_structure": "a calculated one from the Alexandria database"}, "values": {"filled_shells": {"Rh 4d": {"electrons_per_atom": 8.4, "centre_eV": -3.37, "lower_mark_eV": -6.5, "upper_mark_eV": -1.3}, "Zn 3d": {"electrons_per_atom": 10.0, "centre_eV": -7.54, "lower_mark_eV": -7.9, "upper_mark_eV": -6.8}, "Si 3p": {"electrons_per_atom": 2.7, "centre_eV": -4.9, "lower_mark_eV": -8.2, "upper_mark_eV": -1.5}, "B 2p": {"electrons_per_atom": 2.5, "centre_eV": -5.14, "lower_mark_eV": -7.7, "upper_mark_eV": -1.7}}, "states_at_the_fermi_level_per_eV_per_atom": 0.2, "mean_states_per_eV_per_atom_in_ranges_from_the_fermi_level": {"−1.5 to 0 eV": 0.47, "−0.3 to 0 eV": 0.18, "0 to 0.3 eV": 0.2, "0 to 1.5 eV": 0.35}, "shares_at_the_fermi_level_percent": {"Rh 4d": 74, "B 2p": 7, "Si 3p": 5, "the rest": 13}, "states_at_the_fermi_level_per_eV_per_atom_of_its_element": {"Rh 4d": 0.3, "Zn 3d": 0.005, "Si 3p": 0.094, "B 2p": 0.073}}, "ground_state": {"method": "r²SCAN", "program": "our DFT code", "energy_above_hull_meV_per_atom": 28, "magnetic_order": "none"}, "notes_on_the_results": {"notes": ["Within 1.5 eV of the Fermi level the density of states, per eV and atom and averaged over about 0.1 eV, is highest (1.01) at −1.40 eV. Within 1.5 eV of the Fermi level it is lowest (0.17) at −0.15 eV."]}, "run_times": {"this_property": ["Our DFT code, r²SCAN single point with density of states (20 atoms, 192 k-points, 1,127-point k-mesh for the density of states): 54 s on 16 vCPUs (Intel Xeon)."]}}